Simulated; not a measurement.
{"formula": "LuBiRu2O7", "space_group": "Fd-3m", "property": "random alloy", "of": {"alloy": "(Lu1-xBix)2Ru2O7", "x": 0.5}, "method": {"name": "r²SCAN on a special quasirandom cell of 88 atoms, at 0 K and without the entropy of mixing; the gap is HSE06's without spin–orbit coupling, from that cell's highest filled level to its lowest empty one", "program": "The DFT code, and icet 4.0 for the arrangement", "known_error": "In our one test on a magnet of a 4d or 5d metal HSE06's gap was about 2 eV wider than the measured one, and in 44 magnetic insulators of 3d metals it missed by 0.7 eV on average."}, "notes": ["The gap is that of one small arrangement, whose outermost levels may lie on a few atoms, so it can differ in a larger cell.", "Without a U, r²SCAN's gap in a compound with moments on an open d shell can be several times too narrow, or missing.", "HSE06 can hold up the moments of an open d shell, and open a false gap in a compound that is really a metal, or make a real gap far too wide.", "r²SCAN can choose the wrong magnetic order for an end member, or give one to a crystal that really has none.", "Spin–orbit coupling is left out, though it is strong on Ru, and can change or remove the moments, and with them the order and any gap.", "The distances are means over each shared site's 8 nearest atoms."], "caution": "Some of these results are doubtful; see the notes after them.", "structure": {"origin_choice": 2, "cell": {"a": 10.2}, "sites": [[{"Lu": 0.5, "Bi": 0.5}, "16c", 0, 0, 0], ["Ru", "16d", 0.5, 0.5, 0.5], ["O", "8a", 0.125, 0.125, 0.125], ["O", "48f", 0.4167, 0.125, 0.125]], "relaxed_in": "r²SCAN", "starting_structure": "one between the relaxed Lu2Ru2O7 and Bi2Ru2O7, both begun in the structure of Lu2Ru2O7, which is a calculated one from the Materials Project"}, "values": {"band_gap_eV": 1.2, "mixing_energy_meV_per_atom": 0.7, "interaction_parameter_eV_per_shared_site": 0.016, "formation_energy_eV_per_atom": -1.823, "net_spin_moment_μB_per_atom": 0.0, "mean_sizes_of_spin_moments_in_atomic_spheres_μB": {"Ru": 1.05}, "density_g_per_cm3": 8.74, "volume_Å3_per_atom": 12.06, "volume_above_vegards_law_percent": 0.2, "mean_nearest_neighbour_distances_Å": {"Lu–O": 2.36, "Bi–O": 2.46}}, "ground_state": {"method": "r²SCAN", "program": "dft", "energy_above_hull_meV_per_atom": 5}, "notes_on_the_results": {"notes": ["By a learned potential, Bi2Ru2O7 would distort in this structure and gain 2 meV per atom. Its energy and volume leave that out, while the alloy's cell was free to distort, so the mixing energy may be too low, and the departure from Vegard's law may be the distortion's.", "Among measured and predicted phases the hull is of Lu2Ru2O7 (Fd-3m), RuO2 (P4_2/mnm) and Bi2O3 (P2_1/c), and lies 4 meV per atom below the end members in this structure, from which the mixing energy is taken.", "The mixing energy takes the end members on the cell's own k-points, and would be 0.7 meV per atom with them on their usual meshes. In our tests on small cells of metals, the k-points left errors of up to 4 meV per atom in the mixing energy.", "The cell's spins were started in the antiferromagnetic order that was found for Lu2Ru2O7. No other start was tried, so a lower state may exist, and a real alloy's spins may be disordered. The mixing energy is taken from each end member's own lowest state, which for Bi2Ru2O7 is antiferromagnetic.", "The structure is the supercell's average, in Lu2Ru2O7's symmetry, and the atoms lie up to 0.15 Å from its sites. A learned potential took the relaxation's first steps, and DFT finished it.", "The formation energy is relative to rhombohedral Bi, hcp Lu (ferromagnetic in r²SCAN, unlike the real metal; the moments lower that metal by about 25 meV per Lu atom), hcp Ru and O₂ molecules.", "Another structure of this formula, one built by analogy with a form of NdBiRu₂O₇, in space group Imma, lies 5 meV per atom above the crystal, which counts as a tie, and has nearly the same volume."]}, "run_times": {"this_property": ["r²SCAN single point, 4 runs (22 atoms): from 10 s (5×5×5 k-mesh, light settings) to 20 s (128 k-points, spin-polarised, light settings) on 4 vCPUs (AMD EPYC), summing to 62 s.", "r²SCAN single point, 10 runs (spin-polarised): from 8 s (22 atoms, 5×5×5 k-mesh, light settings) to 67 s (44 atoms, 245 k-points) on 16 vCPUs (AMD EPYC), summing to 4.5 min.", "r²SCAN relaxation, 3 runs (spin-polarised): from 13 s (22 atoms, 6×6×6 k-mesh, 5 steps) to 1.7 min (44 atoms, 72 k-points, 6 steps) on 16 vCPUs (AMD EPYC), summing to 3.1 min.", "r²SCAN single point with band energies, 2 runs (44 atoms, 72 k-points, spin-polarised): 51 s (bands at 8 k-points) and 97 s (bands at 48 k-points) on 16 vCPUs (AMD EPYC).", "The learned potential PET-MAD, first guess at the structure, which DFT may not use (22 atoms): 11 s on 4 vCPUs (AMD EPYC).", "r²SCAN single point, 13 runs (22 atoms): from 7 s (5×5×5 k-mesh, light settings) to 17 s (4×4×4 k-mesh, spin-polarised) on 4 vCPUs (AMD EPYC), summing to 2.8 min.", "r²SCAN single point, 12 runs (spin-polarised): from 8 s (22 atoms, 5×5×5 k-mesh, light settings) to 13 min (88 atoms, 100 k-points) on 16 vCPUs (AMD EPYC), summing to 19 min.", "r²SCAN relaxation, 7 runs (spin-polarised): from 13 s (22 atoms, 5×5×5 k-mesh, 6 steps) to 17 min (88 atoms, 45 k-points, 7 steps) on 16 vCPUs (AMD EPYC), summing to 19 min.", "r²SCAN relaxation, 2 runs (22 atoms, 4×4×4 k-mesh): 11 s (2 steps) and 16 s (6 steps) on 4 vCPUs (AMD EPYC).", "r²SCAN single point with band energies, 3 runs (spin-polarised): from 52 s (22 atoms, 432 k-points, bands at 153 k-points) to 23 min (88 atoms, 100 k-points, bands at 157 k-points) on 16 vCPUs (AMD EPYC), summing to 42 min.", "The learned potential PET-OMat, relaxations of the shaken end members, with the choice of their supercell (88 atoms): 97 s on 4 vCPUs (AMD EPYC).", "icet and the learned potential PET-OMat, search for a special quasirandom structure, and its relaxation to start DFT from (88 atoms): 43 s on 4 vCPUs (AMD EPYC).", "HSE06 single point with band energies (88 atoms, 8 k-points, bands at 1 k-point, spin-polarised): 5.7 min on 32 vCPUs (Intel Xeon).", "Together these used 27 vCPU-hours.", "Its runs, timed or not, include those on its pure end members."]}}